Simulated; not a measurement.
{"film": "amorphous In–Ga–Zn oxide (In:Ga:Zn = 1:2:1)", "defect": "one H in an oxygen vacancy", "method": "Plane-wave PAW DFT in VASP 6.6.1, with the potentials In_d, Ga_d_GW, Zn, O and H, at 450 eV, in a periodic amorphous cell of about 72 metal atoms, made self-consistent at the one k-point (¼, ¼, ¼). Each run begins with a rough one in PBEsol, which in a charged cell gives a BRMIX warning, as it starts from neutral atoms. Every run is a single point at a structure that r²SCAN relaxed in our DFT code, in a cell that a learned potential had quenched. A defect's structure is a minimum from a search about one site. It needn't be the lowest there, nor its charge the stable one. The cell has one defect for about 100 O, and a uniform background cancels any charge. Its O are matched to the perfect film's by the least movement, which also names any vacant site, and a distance from the defect is from the nearest of that site and its H. r²SCAN and LAK are meta-GGAs, and HSE06 is a screened hybrid. A quadrupole coupling, as NMR sees it, is C_Q = eQV_zz/h, where V_zz is the largest principal value in size of the electric field gradient at the nucleus, with the atoms at rest and no spin. η is that tensor's asymmetry, from 0 to 1, and near 1 the sign of C_Q means little. Q is 2.85783 for ²H, −25.58 for ¹⁷O, 772 for ¹¹⁵In, 107 for ⁷¹Ga and 122 for ⁶⁷Zn, in mb (Pyykkö, Mol. Phys. 116, 1328, 2018), the last good to 8%. The cores are frozen, so their polarisation is left out. The atoms described are any H, any hydroxyl's O, the nearest metal to any H on metal and, where electrons are trapped, the nearby metal or pair of metals whose spheres gain most s electrons in r²SCAN. Beside an H, those must also match the metals that hold the electrons in our DFT code. If that leaves no O or no metal, the most changed one is added, which is that within 4 Å whose 1s level the defect moves most, up or down. In, Ga and Zn count as bonded to O within 2.65, 2.35 and 2.5 Å, and to H within 2.45, 2.2 and 2.25, and H to O within 1.3.", "film's_making": "The film is modelled by 8 cubic, periodic and stoichiometric cells of 171 atoms, with no surface and no hydrogen of their own. A learned potential cooled each from a melt, at 10 K/ps from 1,900 to 700 K, at no pressure. r²SCAN relaxed the cells to zero pressure, though a cube keeps a shear stress of about 1 GPa, and aged them: it put a vacancy (neutral, and +2) or a proton at each O, or a hydride beside each metal atom, relaxed, undid that and relaxed again, and kept any form that was over 0.04 eV lower with no O–O or metal–metal bond. A wider search can still find lower ones. A sputtered or ALD film isn't made so, and its structure may differ.", "known_errors": "Against PySCF's r²SCAN with all electrons in 11 small molecules, the gradients at In, Ga and Zn were on average 10 to 12% too small with the usual potentials, and 2 to 4% with semicore ones, which free the next s and p shells. With either they were about 4% too small at O, and 3% too large at H. In four cells of amorphous InGaZnO₄, semicore potentials raised In's by 10%, Ga's by 9% and Zn's by 4%. No value here is corrected for that. In five defects' cells with the usual potentials, a cutoff of 600 eV or four k-points moved an element's in r²SCAN by under 1% on average. No larger cell was tried, and no second code has repeated a film.", "lab_check": "Against seven measured couplings of Zn, Ga and O in crystalline oxides and hydroxides, r²SCAN's median miss was 20%, which misses our bar of 15%, LAK's 20% and HSE06's 18%. r²SCAN's were 20 to 26% too small at three Ga, 43% at the one Zn, and up to 17% too large at three O. With semicore potentials, which we tried afterwards, its median miss was 18%. We found none at In or H, or in a film.", "series": "Quadrupole couplings: single H atoms in oxygen vacancies in amorphous In–Ga–Zn oxide (In:Ga:Zn = 1:2:1)", "cell": {"name": "cell 5, site 151", "atoms_with_no_defect": "In18 Ga36 Zn18 O99", "side_Å": 13.03, "film's_density_g/cm³": 5.66}, "charge": "−1", "hydrogen_is": "H on metal", "metals_about_the_vacant_site_in_the_perfect_film": "InGa2", "atoms_within_4_Å_of_the_defect_or_described_below,_by_their_numbers_in_this_cell,_xyz_in_Å": "the vacant site: -0.25 -0.10 0.41; H 170: 0.00 0.00 0.00; Ga 44: -0.68 0.06 -1.44; In 17: 1.35 1.05 0.93; O 89: -0.19 0.84 2.52; Ga 51: -1.31 -0.75 2.62; O 119: -0.20 -2.57 -0.69; Zn 67: 0.90 -2.50 0.89; O 150: 2.35 -1.19 0.80; O 75: -2.49 -0.29 -1.38; O 120: -1.11 1.89 -1.84; O 73: 0.43 -0.16 -2.83; O 112: -0.01 -2.06 2.53; O 136: 2.53 0.68 -1.26; O 139: 0.86 2.90 0.11; In 3: -3.23 -0.92 0.72; Ga 18: 3.01 -1.07 -0.94; Ga 29: -2.99 1.62 -1.33; Zn 69: -0.85 3.65 -0.62; O 98: 3.10 0.91 2.02; Ga 38: 1.94 1.14 -3.08; Ga 50: -1.74 -3.62 -0.66; Ga 36: -0.85 2.13 3.66", "about_this_form": ["Its H is bonded as at charge +1, and metals nearby trap the two further electrons. Except in Ga-rich films with no In, such forms nearly always lie over their site's form at +1 in HSE06, even with the Fermi level at the conduction edge.", "The film doesn't go back once this defect is undone, so its changes include a lasting rearrangement."], "nuclei": [{"nucleus": "²H of atom 170", "is": "an H on metal", "neighbours_(and_how_many_O_each_metal_has)": "Ga at 1.59 Å (3 O), In at 1.95 Å (5 O); nearest O at 2.66 and 2.66 Å", "C_Q_MHz": {"r²SCAN": 0.087, "LAK": 0.09, "HSE06": 0.089}, "η": {"r²SCAN": 0.18, "LAK": 0.18, "HSE06": 0.18}}, {"nucleus": "¹⁷O of atom 150", "is": "the most changed O within 4 Å", "neighbours_(and_how_many_O_each_metal_has)": "Ga at 1.86 Å (4 O), Zn at 1.96 Å (4 O), Ga at 2.02 Å (5 O), In at 2.46 Å (5 O)", "from_the_defect_Å": 2.75, "in_the_perfect_film": "Ga at 1.83 Å (4 O), Zn at 1.94 Å (4 O), Ga at 1.95 Å (5 O)", "moved_from_there_Å": 0.32, "in_the_perfect_film_in_r²SCAN": {"C_Q_MHz": 4.68, "η": 0.55}, "C_Q_MHz": {"r²SCAN": 2.51, "LAK": 2.42, "HSE06": 2.55}, "η": {"r²SCAN": 0.64, "LAK": 0.63, "HSE06": 0.68}}, {"nucleus": "⁷¹Ga of atom 44", "is": "the nearest metal to an H on metal", "neighbours": "O at 1.80, 1.84 and 1.92 Å; H at 1.59 Å; nearest metal Ga at 2.79 Å", "from_the_defect_Å": 1.59, "in_the_perfect_film": "O at 1.81, 1.82, 1.85 and 1.95 Å; nearest metal Ga at 2.83 Å", "moved_from_there_Å": 0.14, "in_the_perfect_film_in_r²SCAN": {"C_Q_MHz": 23.2, "η": 0.63}, "C_Q_MHz": {"r²SCAN": 22.1, "LAK": 22.2, "HSE06": 22.6}, "η": {"r²SCAN": 0.5, "LAK": 0.5, "HSE06": 0.55}}, {"nucleus": "¹¹⁵In of atom 3", "is": "a metal with a share of the trapped electrons", "neighbours": "O at 2.08, 2.19, 2.31 and 2.38 Å; nearest metal Ga at 2.71 Å", "from_the_defect_Å": 3.11, "in_the_perfect_film": "O at 2.01, 2.09, 2.14, 2.16 and 2.19 Å; nearest metal Ga at 3.11 Å", "moved_from_there_Å": 0.72, "s_electrons_gained_in_r²SCAN": 0.14, "in_the_perfect_film_in_r²SCAN": {"C_Q_MHz": 244, "η": 0.64}, "C_Q_MHz": {"r²SCAN": -318, "LAK": -328, "HSE06": -338}, "η": {"r²SCAN": 0.5, "LAK": 0.47, "HSE06": 0.48}}, {"nucleus": "⁷¹Ga of atom 51", "is": "a metal with a share of the trapped electrons", "neighbours": "O at 1.85, 1.85 and 1.95 Å; nearest metal In at 2.71 Å", "from_the_defect_Å": 2.54, "in_the_perfect_film": "O at 1.81, 1.83, 1.85 and 1.94 Å; nearest metal Zn at 2.94 Å", "moved_from_there_Å": 0.6, "s_electrons_gained_in_r²SCAN": 0.07, "in_the_perfect_film_in_r²SCAN": {"C_Q_MHz": 24.6, "η": 0.5}, "C_Q_MHz": {"r²SCAN": 11.7, "LAK": -12.5, "HSE06": 12.1}, "η": {"r²SCAN": 0.91, "LAK": 0.99, "HSE06": 0.87}}], "other_atoms_within_4_Å": {"columns": "the atom (and its neighbours), its distance from the defect in Å, C_Q in MHz in the perfect film in r²SCAN, the same here in r²SCAN, LAK and HSE06, and η here in r²SCAN", "rows": ["In 17 (5 O and 1 H, was 5 O) 1.95 329 -243 -241 -258 0.68", "O 89 (InGa2) 2.31 5.78 6.21 5.75 6.49 0.28", "O 119 (InGaZn) 2.66 2.70 2.23 2.12 2.30 0.81", "Zn 67 (4 O) 2.70 12.8 13.0 13.2 13.2 0.66", "O 75 (In2Ga2) 2.86 -2.09 -2.24 -2.16 -2.29 0.47", "O 120 (Ga2Zn2) 2.86 -1.15 -1.39 -1.41 -1.34 0.72", "O 73 (Ga3) 2.87 5.37 5.09 4.89 5.21 0.82", "O 112 (InGaZn) 2.90 5.26 4.83 4.37 5.12 0.87", "O 136 (InGa2Zn) 2.91 -2.15 -2.29 -2.23 -2.38 0.42", "O 139 (In2Zn) 3.02 5.66 5.98 5.51 6.23 0.60", "Ga 18 (4 O) 3.33 17.4 18.4 18.2 19.1 0.66", "Ga 29 (5 O) 3.65 -9.6 -9.1 -9.2 -9.4 0.32", "Zn 69 (5 O) 3.79 -13.0 -11.9 -12.3 -12.2 0.80", "O 98 (In2Ga) 3.81 5.65 5.17 4.80 5.41 0.30", "Ga 38 (5 O) 3.82 20.0 19.4 19.5 20.1 0.10", "Ga 50 (4 O) 3.97 -20.2 -17.8 -17.8 -18.6 0.94", "Ga 36 (4 O) 3.98 -13.0 -11.9 -11.9 -12.3 0.84"]}, "run_times": ["r²SCAN ground state, with core levels and field gradients, in VASP, 2 runs (171 atoms): 551 to 885 s each on 16 vCPUs (AMD EPYC, Intel Xeon).", "LAK ground state, with core levels and field gradients, in VASP (171 atoms): 811 s on 16 vCPUs (AMD EPYC).", "HSE06 ground state, with core levels and field gradients, in VASP (171 atoms): 2,850 s on 16 vCPUs (Intel Xeon)."]}